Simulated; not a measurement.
{"formula": "Sc2Ru3Ga3", "space_group": "Pmmm", "property": "plasma frequency and Fermi velocity", "method": {"name": "r²SCAN", "program": "The DFT code and BoltzTraP2 26.3.1", "known_error": "In our tests on 28 metals, its plasma frequencies missed the measured ones by 13% in the median and were mostly too high, most of all in the magnets Fe and FeSn, at 1.7 and 2.6 times the measured."}, "notes": ["BoltzTraP2 interpolated the bands from 704 irreducible k-points. The sums over the Fermi surface are at 300 K, without spin–orbit coupling. The plasma frequency is Drude's, unscreened. All electrons are taken to have one mean free path λ, which isn't calculated. Correlations that make electrons heavier are left out."], "values": {"plasma_frequency_eV": 3.58, "rms_fermi_velocity_1e5_m_per_s": 4.1, "resistivity_times_mean_free_path_1e-16_ohm_m2": 17.6, "lowest_plasma_frequency_eV": 3.48, "highest_plasma_frequency_eV": 3.7, "resistivity_times_mean_free_path_along_best_axis_1e-16_ohm_m2": 15.7, "resistivity_times_mean_free_path_along_worst_axis_1e-16_ohm_m2": 19.5}, "structure": {"cell": {"a": 4.267, "b": 4.309, "c": 6.66}, "sites": [["Sc", "2q", 0, 0, 0.2376], ["Ru", "1b", 0.5, 0, 0], ["Ru", "1e", 0, 0.5, 0], ["Ru", "1g", 0, 0.5, 0.5], ["Ga", "1d", 0.5, 0, 0.5], ["Ga", "2t", 0.5, 0.5, 0.227]], "relaxed_in": "r²SCAN", "starting_structure": "a calculated one from the Alexandria database"}, "ground_state": {"method": "r²SCAN", "program": "dft", "energy_above_hull_meV_per_atom": 100, "magnetic_order": "none"}, "notes_on_the_results": {"notes": ["The plasma frequency is 3.70 eV along b, 3.56 along a and 3.48 along c, with a root mean square of 3.58. On their own k-mesh, these sums have 0.45 states per eV and atom at the Fermi level.", "The resistivity times λ is 15.7 × 10⁻¹⁶ Ω m² along c, 17.9 along b and 19.5 along a, with a harmonic mean of 17.6."]}, "run_times": {"this_property": ["r²SCAN single point with band energies (8 atoms, 392 k-points, bands at 123 k-points): 17 s on 4 vCPUs (Intel Xeon).", "r²SCAN single point with band energies, 4 runs (8 atoms, 392 k-points): from 7 s (bands at 288 k-points) to 28 s (bands at 320 k-points) on 16 vCPUs, summing to 57 s.", "BoltzTraP2, band interpolation and Boltzmann transport, 3 runs (8 atoms, 6 bands): from 3 s (123 irreducible k-points) to 6 s (704 irreducible k-points) on 4 vCPUs (AMD EPYC), summing to 13 s.", "Together these used 17 vCPU-minutes."]}}